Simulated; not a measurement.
{"formula": "SbICl4", "space_group": "P1", "property": "Bader charges", "method": {"name": "r²SCAN+rVV10, with Bader's analysis of the density", "program": "our DFT code", "known_error": "In our tests on over 100 crystals, our DFT code's and VASP's mean charges of an element differed by 0.01 e in the median, and by about 0.3 e at most, in perchlorates, where our DFT code's match a calculation with all the electrons."}, "notes": ["Sites are numbered by element in the order of the structure's list, and are given only where an element's atoms differ by 0.05 e or more.", "A Bader charge is not an oxidation state: in a salt it's usually smaller, and in an alloy it also counts how the atoms share the space.", "Our own script averages the atoms' charges, and gives any maximum of the density on a bond between two like atoms of a non-metal or metalloid to those atoms.", "The values leave out spin–orbit coupling."], "caution": "The crystal's structure or ground state is in some doubt; see the notes after the results.", "values": {"mean_charges_e": {"Sb": 1.65, "I": 0.39, "Cl": -0.51}, "charges_of_unlike_sites_e": {"Cl1": -0.56, "Cl2": -0.56, "Cl3": -0.36, "Cl4": -0.57}, "mean_basin_volumes_Å3": {"Sb": 25.1, "I": 43.1, "Cl": 32.6}}, "structure": {"cell": {"a": 5.05, "b": 6.043, "c": 7.637, "alpha": 90.65, "beta": 106.31, "gamma": 112.6}, "sites": [["Sb", "1a", 0, 0, 0], ["I", "1a", 0.0776, 0.6175, 0.5438], ["Cl", "1a", 0.2932, 0.179, 0.3058], ["Cl", "1a", 0.5743, 0.7299, 0.0747], ["Cl", "1a", 0.6018, 0.753, 0.5714], ["Cl", "1a", 0.7838, 0.2883, 0.9305]], "relaxed_in": "r²SCAN+rVV10", "starting_structure": "a calculated one from the Alexandria database"}, "ground_state": {"method": "r²SCAN+rVV10", "program": "our DFT code", "energy_above_hull_meV_per_atom": 95, "magnetic_order": "none"}, "notes_on_the_results": {"notes": ["The basins leave out 3% of the cell, where the density is under 0.001 electrons per bohr³.", "The remaining notes are on the crystal's structure and ground state.", "The crystal's relaxation moved far from the starting structure.", "In our tests on crystals of molecules, so narrow a gap in r²SCAN+rVV10 was typically 25 to 40% narrower than HSE06's, which may itself be too narrow."]}, "run_times": {"this_property": ["Our DFT code, r²SCAN+rVV10 single point with Bader charges (6 atoms, 192 k-points): 18 s on 16 vCPUs (Intel Xeon)."]}}